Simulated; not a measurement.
{"series": "The ions of Ni(CO)ₙ(CNMe), in the gas", "what_changes": "the number of CO ligands, n", "about": "These values are gathered from the members' own records, and the series may have further members that aren't given here. A pair of members is compared in the methods that have both. The methods disagree on it if two put it in opposite orders, each by more than any stated margin, and it's otherwise too close to tell if one is within that margin. Signs are counted likewise. A percentage is null where the mean size is within the margin. Agreement between methods doesn't show that they're right.", "quantities": [{"quantity": "the vertical ionisation energy, in eV", "methods_and_checks": ["Single points in PySCF, in a triple-zeta basis with diffuse functions (quadruple zeta for CCSD(T)), on ωB97X-D3(BJ) structures, with a shared spin–orbit shift and, unless the value is vertical, zero-point energy. A member may never have been made. The check that follows covers only the members that are marked as within it. On 24 measured vertical ionisation energies of transition metals' compounds (d⁰ and d¹⁰ halides and oxides, metallocenes and two carbonyls), ωB97M-V is off by a mean of 0.22 eV (2.3%), which passes the limit of 5% that was set beforehand, as do its trends."], "members": [{"member": "Ni(CNMe)", "note": "ωB97M-V is 0.55 eV from CCSD(T) for this value, so the main value is unsure. CCSD(T) is unsure, since its triples move it by 0.95 eV for this value. Its own record has more doubts.", "ωB97M-V": 5.97, "PBE0-D3(BJ)": 6.06, "r²SCAN-D4": 6.61, "B2GP-PLYP-D3(BJ)": 7.27, "CCSD(T)": 6.53}, {"member": "Ni(CO)(CNMe)", "note": "ωB97M-V is 0.54 eV from CCSD(T) for this value, so the main value is unsure. CCSD(T) is unsure, since its triples move it by 0.93 eV for this value. Its own record has more doubts.", "ωB97M-V": 6.35, "PBE0-D3(BJ)": 6.48, "r²SCAN-D4": 7.0, "B2GP-PLYP-D3(BJ)": 7.92, "CCSD(T)": 6.9}, {"member": "Ni(CO)2(CNMe)", "note": "ωB97M-V is 0.59 eV from CCSD(T) for this value, so the main value is unsure. CCSD(T) is unsure, since its triples move it by 0.98 eV for this value. Its own record has more doubts.", "ωB97M-V": 7.12, "PBE0-D3(BJ)": 7.29, "r²SCAN-D4": 7.8, "CCSD(T)": 7.72}, {"member": "Ni(CO)3(CNMe)", "note": "The double hybrid lies 1.55 eV outside the other functionals' range for this value. Either side may be wrong, as where one determinant describes a species badly.", "ωB97M-V": 7.43, "PBE0-D3(BJ)": 7.59, "r²SCAN-D4": 8.09, "B2GP-PLYP-D3(BJ)": 9.64}]}, {"quantity": "the adiabatic ionisation energy, in eV", "methods_and_checks": ["Single points in PySCF, in a triple-zeta basis with diffuse functions (quadruple zeta for CCSD(T)), on ωB97X-D3(BJ) structures, with a shared spin–orbit shift and, unless the value is vertical, zero-point energy. A member may never have been made. Each ion has the lowest form that any start reached. Other isomers weren't searched for, and may lie lower. The check that follows covers only the members that are marked as within it. On 23 measured adiabatic ionisation energies of transition metals' compounds (small oxides, carbonyls, Cp compounds and three monofluorides), ωB97M-V is off by a mean of 0.22 eV (2.9%), which passes the limit of 5% that was set beforehand, as do its trends."], "members": [{"member": "Ni(CNMe)", "note": "ωB97M-V is 0.68 eV from CCSD(T) for this value, so the main value is unsure. CCSD(T) is unsure, since its triples move it by 1.08 eV for this value.", "ωB97M-V": 5.7, "PBE0-D3(BJ)": 5.89, "r²SCAN-D4": 6.6, "B2GP-PLYP-D3(BJ)": 7.09, "CCSD(T)": 6.38}, {"member": "Ni(CO)(CNMe)", "note": "ωB97M-V is 0.69 eV from CCSD(T) for this value, so the main value is unsure. CCSD(T) is unsure, since its triples move it by 1.08 eV for this value. Its own record has more doubts.", "ωB97M-V": 6.12, "PBE0-D3(BJ)": 6.35, "r²SCAN-D4": 7.03, "B2GP-PLYP-D3(BJ)": 7.84, "CCSD(T)": 6.81}, {"member": "Ni(CO)2(CNMe)", "note": "ωB97M-V is 0.63 eV from CCSD(T) for this value, so the main value is unsure. CCSD(T) is unsure, since its triples move it by 1.14 eV for this value. Its own record has more doubts.", "ωB97M-V": 6.52, "PBE0-D3(BJ)": 6.77, "r²SCAN-D4": 7.52, "B2GP-PLYP-D3(BJ)": 8.51, "CCSD(T)": 7.15}, {"member": "Ni(CO)3(CNMe)", "note": "ωB97M-V lies 0.31 eV outside the other functionals' range for this value, so the main value is unsure. In smaller compounds of transition metals where it did so, CCSD(T) usually lay towards the others. The double hybrid lies 1.44 eV outside the other functionals' range for this value. Either side may be wrong, as where one determinant describes a species badly.", "ωB97M-V": 6.82, "PBE0-D3(BJ)": 7.13, "r²SCAN-D4": 7.91, "B2GP-PLYP-D3(BJ)": 9.35}], "agreement": {"margin": 0.05, "all methods": {"on_each_member's_sign": {"agree": 4, "disagree": 0}, "on_each_pair's_order": {"agree": 6, "disagree": 0}}, "PBE0-D3(BJ) against ωB97M-V": {"on_each_member's_sign": {"agree": 4, "disagree": 0}, "on_each_pair's_order": {"agree": 6, "disagree": 0}, "mean_difference": 0.245, "mean_absolute_difference_as_percent_of_the_mean_size": 3.9, "mean_absolute_difference_in_changes_between_members_as_percent_of_their_mean_size": 10.1}, "r²SCAN-D4 against ωB97M-V": {"on_each_member's_sign": {"agree": 4, "disagree": 0}, "on_each_pair's_order": {"agree": 6, "disagree": 0}, "mean_difference": 0.975, "mean_absolute_difference_as_percent_of_the_mean_size": 15.5, "mean_absolute_difference_in_changes_between_members_as_percent_of_their_mean_size": 17.6}, "B2GP-PLYP-D3(BJ) against ωB97M-V": {"on_each_member's_sign": {"agree": 4, "disagree": 0}, "on_each_pair's_order": {"agree": 6, "disagree": 0}, "mean_difference": 1.91, "mean_absolute_difference_as_percent_of_the_mean_size": 30.3, "mean_absolute_difference_in_changes_between_members_as_percent_of_their_mean_size": 98.1}, "CCSD(T) against ωB97M-V": {"on_each_member's_sign": {"agree": 3, "disagree": 0}, "on_each_pair's_order": {"agree": 3, "disagree": 0}, "mean_difference": 0.667, "mean_absolute_difference_as_percent_of_the_mean_size": 10.9, "mean_absolute_difference_in_changes_between_members_as_percent_of_their_mean_size": 7.3}}}, {"quantity": "the adiabatic electron affinity, in eV", "methods_and_checks": ["Single points in PySCF, in a triple-zeta basis with diffuse functions (quadruple zeta for CCSD(T)), on ωB97X-D3(BJ) structures, with a shared spin–orbit shift and, unless the value is vertical, zero-point energy. A member may never have been made. Each ion has the lowest form that any start reached. Other isomers weren't searched for, and may lie lower. The check that follows covers only the members that are marked as within it. On 36 measured adiabatic electron affinities of transition metals' compounds (mostly oxides and carbonyls, with only two halides), ωB97M-V is off by a mean of 0.20 eV (9.8%), which passes the limit of 12% that was set beforehand, as do its trends."], "members": [{"member": "Ni(CNMe)", "note": "The double hybrid lies 1.33 eV outside the other functionals' range for this value. Either side may be wrong, as where one determinant describes a species badly. In ωB97M-V, Ni(CNMe)⁻ is a mixture of spins (⟨S²⟩ is 1.28, against 0.75 for a pure doublet), and no energy is corrected for that.", "ωB97M-V": 0.04, "PBE0-D3(BJ)": 0.28, "r²SCAN-D4": 0.43, "B2GP-PLYP-D3(BJ)": -1.29, "CCSD(T)": -0.07}, {"member": "Ni(CO)(CNMe)", "note": "In the reference determinant of CCSD(T), Ni(CO)(CNMe)⁻ is a mixture of spins (⟨S²⟩ is 1.22, against 0.75 for a pure doublet), which makes CCSD(T) and B2GP-PLYP-D3(BJ) less sure.", "ωB97M-V": 0.28, "PBE0-D3(BJ)": 0.47, "r²SCAN-D4": 0.66, "B2GP-PLYP-D3(BJ)": -0.21, "CCSD(T)": 0.14}, {"member": "Ni(CO)2(CNMe)", "ωB97M-V": 0.4, "PBE0-D3(BJ)": 0.68, "r²SCAN-D4": 0.97, "B2GP-PLYP-D3(BJ)": 0.52, "CCSD(T)": 0.57}, {"member": "Ni(CO)3(CNMe)", "note": "Ni(CO)3(CNMe)⁻ has 1 stretched or broken Ni–C bond (6.05 Å). Without the long bond, its pieces are C3NiO3 (Hirshfeld charge -0.93) and C2H3N (Hirshfeld charge -0.07). So this value isn't comparable with an intact ion's. The double hybrid lies 0.75 eV outside the other functionals' range for this value. Either side may be wrong, as where one determinant describes a species badly. In the reference determinant of B2GP-PLYP-D3(BJ), Ni(CO)3(CNMe)⁻ is a mixture of spins (⟨S²⟩ is 1.00, against 0.75 for a pure doublet), which makes B2GP-PLYP-D3(BJ) less sure.", "ωB97M-V": 0.2, "PBE0-D3(BJ)": 0.37, "r²SCAN-D4": 0.4, "B2GP-PLYP-D3(BJ)": -0.55}], "agreement": {"margin": 0.05, "all methods": {"on_each_member's_sign": {"agree": 1, "disagree": 3}, "on_each_pair's_order": {"agree": 5, "disagree": 0, "too_close_to_tell": 1}}, "PBE0-D3(BJ) against ωB97M-V": {"on_each_member's_sign": {"agree": 3, "disagree": 0, "too_close_to_tell": 1}, "on_each_pair's_order": {"agree": 6, "disagree": 0}, "mean_difference": 0.22, "mean_absolute_difference_as_percent_of_the_mean_size": 95.7, "mean_absolute_difference_in_changes_between_members_as_percent_of_their_mean_size": 32.8}, "r²SCAN-D4 against ωB97M-V": {"on_each_member's_sign": {"agree": 3, "disagree": 0, "too_close_to_tell": 1}, "on_each_pair's_order": {"agree": 5, "disagree": 0, "too_close_to_tell": 1}, "mean_difference": 0.385, "mean_absolute_difference_as_percent_of_the_mean_size": 167.4, "mean_absolute_difference_in_changes_between_members_as_percent_of_their_mean_size": 96.6}, "B2GP-PLYP-D3(BJ) against ωB97M-V": {"on_each_member's_sign": {"agree": 1, "disagree": 2, "too_close_to_tell": 1}, "on_each_pair's_order": {"agree": 6, "disagree": 0}, "mean_difference": -0.613, "mean_absolute_difference_as_percent_of_the_mean_size": 292.4, "mean_absolute_difference_in_changes_between_members_as_percent_of_their_mean_size": 397.4}, "CCSD(T) against ωB97M-V": {"on_each_member's_sign": {"agree": 2, "disagree": 0, "too_close_to_tell": 1}, "on_each_pair's_order": {"agree": 3, "disagree": 0}, "mean_difference": -0.0267, "mean_absolute_difference_as_percent_of_the_mean_size": 58.3, "mean_absolute_difference_in_changes_between_members_as_percent_of_their_mean_size": 86.1}}}, {"quantity": "the peak of the total cross section for ionisation by electrons, in Å²", "methods_and_checks": ["The binary-encounter-Bethe (BEB) model, on PySCF's Hartree–Fock orbitals with its threshold moved to DFT's ionisation energy, or on G₀W₀'s levels from ωB97X-D3(BJ). Both have core potentials beyond Ne. On 1 measured peak cross section of a transition metal's compound, BEB on Hartree–Fock's levels is off by 0.30 Å² (2.0%), but that is too few to judge."], "members": [{"member": "Ni(CNMe)", "BEB on Hartree–Fock's levels": 9.04, "BEB on G₀W₀'s levels": 13.5}, {"member": "Ni(CO)(CNMe)", "BEB on Hartree–Fock's levels": 12.4, "BEB on G₀W₀'s levels": 15.6}, {"member": "Ni(CO)2(CNMe)", "BEB on Hartree–Fock's levels": 14.4, "BEB on G₀W₀'s levels": 17.5}, {"member": "Ni(CO)3(CNMe)", "BEB on Hartree–Fock's levels": 16.8, "BEB on G₀W₀'s levels": 19.9}], "agreement": {"BEB on G₀W₀'s levels against BEB on Hartree–Fock's levels": {"on_each_member's_sign": {"agree": 4, "disagree": 0}, "on_each_pair's_order": {"agree": 6, "disagree": 0}, "mean_difference": 3.46, "mean_absolute_difference_as_percent_of_the_mean_size": 26.3, "mean_absolute_difference_in_changes_between_members_as_percent_of_their_mean_size": 16.5}}}, {"quantity": "the mean static electronic polarisability, in Å³", "methods_and_checks": ["ωB97M-V without its VV10 term, in PySCF, with all electrons in x2c-TZVPPall and diffuse functions. The polarisability is the electronic part alone, from the dipole in small static fields. The check that follows covers only the members that are marked as within it. On 16 measured polarisabilities (of hydrides, halides, three metallocenes and OsO4), ωB97M-V is off by a mean of 0.31 Å³ (3.6%), which passes the limit of 6% that was set beforehand, as do its trends."], "members": [{"member": "Ni(CNMe)", "ωB97M-V": 11.7}, {"member": "Ni(CO)(CNMe)", "ωB97M-V": 13.4}, {"member": "Ni(CO)2(CNMe)", "ωB97M-V": 14.4}, {"member": "Ni(CO)3(CNMe)", "ωB97M-V": 16.3}]}]}